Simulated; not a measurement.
{"formula": "MgPdIn3", "space_group": "P2_1/c", "property": "electric field gradients and quadrupole couplings", "method": {"name": "r²SCAN", "program": "our DFT code", "known_error": "In our tests on 74 crystals, 83 quadrupole couplings of various elements lay typically 10% from the measured ones, and within 25% four times in five, though small ones can be far off."}, "notes": ["The gradients are for atoms at rest. Vzz is the tensor's principal value of largest size. A coupling is the size of eQVzz/h, for the isotope's tabulated quadrupole moment Q (Stone, IAEA, INDC(NDS)-0833, 2021). A site's number counts its element's sites in the structure's order.", "Spin–orbit coupling is left out, which can move the gradients at and beside In. In our tests it moved some heavy elements' by next to nothing, and Bi's in Bi₂Se₃ by over half.", "The gradient at Pd is what is left of large parts that cancel. In our repeats of gradients over 0.3 × 10²¹ V/m² that passed our other checks, our DFT code's and VASP's sizes differed by over a quarter at 3 of 36 sites of Pd and 12 of 55 of Pt."], "caution": "Some of these results are doubtful; see the notes after them.", "values": {"sites": {"Mg": {"Vzz_1e21_V_per_m2": -1.32, "asymmetry": 0.86, "isotope": "25Mg", "quadrupole_coupling_size_MHz": 6.37, "highest_NQR_line_MHz": 1.72}, "Pd": {"Vzz_1e21_V_per_m2": 1.77, "asymmetry": 0.63, "isotope": "105Pd", "quadrupole_coupling_size_MHz": 28.3, "highest_NQR_line_MHz": 7.96}, "In1": {"Vzz_1e21_V_per_m2": 9.69, "asymmetry": 0.8, "Vzz_axis": "at 83° to its shortest bond (to Pd)", "isotope": "115In", "quadrupole_coupling_size_MHz": 181, "highest_NQR_line_MHz": 28.6}, "In2": {"Vzz_1e21_V_per_m2": -3.24, "asymmetry": 0.45, "Vzz_axis": "at 32° to its shortest bond (to Pd)", "isotope": "115In", "quadrupole_coupling_size_MHz": 60.4, "highest_NQR_line_MHz": 9.9}, "In3": {"Vzz_1e21_V_per_m2": -7.64, "asymmetry": 0.74, "Vzz_axis": "at 34° to its shortest bond (to Pd)", "isotope": "115In", "quadrupole_coupling_size_MHz": 143, "highest_NQR_line_MHz": 22.7}}}, "structure": {"cell": {"a": 7.977, "b": 5.822, "c": 9.435, "beta": 105.68}, "sites": [["Mg", "4e", 0.1263, 0.2487, 0.1562], ["Pd", "4e", 0.1958, 0.0055, 0.9207], ["In", "4e", 0.1264, 0.7482, 0.1559], ["In", "4e", 0.3061, 0.0099, 0.4495], ["In", "4e", 0.4939, 0.5021, 0.6698]], "relaxed_in": "r²SCAN", "starting_structure": "a calculated one from the Alexandria database"}, "ground_state": {"method": "r²SCAN", "program": "our DFT code", "energy_above_hull_meV_per_atom": 27, "magnetic_order": "none"}, "notes_on_the_results": {"notes": ["By Löwdin's projections, In1's p orbital along the axis of Vzz holds 0.71 electrons, and the two across it 0.89 each on average; In2's p orbital along the axis of Vzz holds 0.73 electrons, and the two across it 0.67 each on average; In3's p orbital along the axis of Vzz holds 0.75 electrons, and the two across it 0.59 each on average. These counts move charge from anions to cations, so they compare only between sites with like neighbours, and to about 0.03 electron. In our tests an imbalance of under 0.2 electron followed the gradient poorly.", "At Mg and Pd, a coarser mesh of k-points may change the gradient by up to a quarter, or by 0.04 × 10²¹ V/m² where it is small.", "Where the asymmetry is near 1, Vzz's sign and axis say little."]}, "run_times": {"this_property": ["Our DFT code, r²SCAN single point with electric field gradients, 2 runs (20 atoms): 40 s (240 k-points) and 79 s (480 k-points) on 16 vCPUs (Intel Xeon).", "Our DFT code, r²SCAN single point (20 atoms, 240 k-points): 76 s on 16 vCPUs (Intel Xeon).", "Together these used 52 vCPU-minutes."]}}